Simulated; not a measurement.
{"formula": "CaSi2O5", "space_group": "C2/c", "property": "relaxed structure and ground state", "method": {"name": "optB88-vdW", "program": "VASP 6.6.1", "in_general": "The crystal is relaxed with density functional theory in VASP, a plane-wave PAW code, using optB88-vdW, a nonlocal van der Waals functional, with spin. DFT starts from a learned potential's guess (PET-MAD or PET-OMat) where that lies near the starting structure, and from the starting structure too where the guess goes far. A few collinear magnetic orders are tried wherever a moment survives, and the relaxation keeps the starting symmetry unless such an order lowers it. All this is at 0 K, for perfectly ordered crystals, without zero-point energy, spin–orbit coupling or a Hubbard U. VASP gives the energies, forces and stresses, and our own optimiser moves the atoms and the cell, with the stress corrected for the finite cutoff."}, "values": {"volume_Å3_per_atom": 10.2, "density_g_per_cm3": 3.59, "formation_energy_eV_per_atom": -3.092, "band_gap_eV": 5.02, "least_direct_gap_eV": 5.2, "magnetic_order": "none"}, "structure": {"cell": {"a": 6.379, "b": 8.451, "c": 6.59, "beta": 113.21}, "sites": [["Ca", "4e", 0, 0.329, 0.25], ["Si", "4a", 0, 0, 0], ["Si", "4e", 0, 0.6855, 0.25], ["O", "4e", 0, 0.0608, 0.25], ["O", "8f", 0.0974, 0.2007, 0.6039], ["O", "8f", 0.1964, 0.4338, 0.9153]], "relaxed_in": "optB88-vdW", "starting_structure": "a guess that was made from an entry of the Crystallography Open Database, and that a learned potential may have relaxed", "before_relaxation": {"space_group": "C2/c", "cell": {"a": 6.407, "b": 8.484, "c": 6.623, "beta": 113.15}, "sites": [["Ca", "4e", 0, 0.3291, 0.25], ["Si", "4a", 0, 0, 0], ["Si", "4e", 0, 0.686, 0.25], ["O", "4e", 0, 0.0596, 0.25], ["O", "8f", 0.0958, 0.2003, 0.6029], ["O", "8f", 0.1967, 0.4331, 0.9132]]}}, "notes_on_the_results": {"notes": ["Relaxed CaSi₂O₅: space group C2/c, 16 atoms in the primitive cell, 10.20 Å³ per atom, 3.59 g/cm³", "Neighbours: Ca has 9 O (7 at 2.27 to 2.42 and 2 at 3.07 Å) and 1 Si at 3.01 Å [2 more O at 3.40 Å]. Si1 has 6 O (2 at 1.73, 2 at 1.84 and 2 at 1.88 Å) [SiO₆ octahedron]. Si2 has 4 O (2 at 1.64 and 2 at 1.65 Å) [SiO₄ tetrahedron, angles 104 to 112°]. O1 has 2 Si at 1.73 Å (145° apart) and 1 Ca at 2.27 Å. O2 has 2 Si at 1.65 and 1.84 Å (127° apart) and 2 Ca at 2.37 and 2.42 Å. O3 has 2 Si at 1.64 and 1.88 Å (144° apart) and 2 Ca at 2.39 and 3.07 Å. The shortest Si–Si distance is 3.13 Å and Ca–Ca 3.81 Å.", "Formation energy: −3.092 eV per atom, from fcc Ca (space group Fm-3m), Si (space group Fd-3m) and O₂ molecules.", "Magnetism: no moments survive from a start with parallel spins.", "Band gap (optB88-vdW): 5.02 eV, indirect, from a point near k = (0.43, 0, −0.19) to Γ. The least direct gap is 5.20 eV, at Γ. Here k is in the reciprocal axes of the conventional cell."]}, "run_times": {"this_calculation": ["The learned potential PET-MAD, first guess at the structure, which DFT may not use (16 atoms): 13 s on 4 vCPUs (AMD EPYC).", "VASP, optB88-vdW single point, 2 runs (16 atoms): 38 s (30 k-points, spin-polarised, light settings) and 84 s (144 k-points) on 32 vCPUs (Intel Xeon).", "The learned potential PET-OMat, finite-difference Hessian to precondition DFT's relaxation (16 atoms): 14 s on 4 vCPUs (AMD EPYC).", "VASP, optB88-vdW relaxation (16 atoms, 30 k-points, 3 steps): 70 s on 32 vCPUs (AMD EPYC).", "VASP, optB88-vdW single point with band energies (16 atoms, 63 k-points, bands at 130 k-points): 56 s on 32 vCPUs (AMD EPYC).", "Together these used 2.2 vCPU-hours."]}}